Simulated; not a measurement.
{"film": "amorphous In–Hf–Zn oxide (In:Hf:Zn = 3:1:2)", "defect": "one added H", "series": "Added H atoms in amorphous In–Hf–Zn oxide (In:Hf:Zn = 3:1:2), from site to site", "method": "Plane-wave PAW DFT in our DFT code, at the one k-point (¼, ¼, ¼) and at the film's own fixed lattice. r²SCAN found the structures, with the middle of a smooth cutoff at 330 eV in the searches and then at 540 eV. HSE06, DD-PBE0 and HISS are single points at those structures, at 510 eV. DD-PBE0 has 1/ε∞ = 0.251 of exact exchange, by the film's calculated ε∞, and HISS is a double range-separated hybrid. An even number of electrons was relaxed without spin, and then tested for a lower magnetic state in r²SCAN, but in the hybrids only at saddles with a narrow gap. \"HSE06, relaxed\" is no single point, but has each structure converged again in HSE06. At each charge DFT relaxed starting structures about the site, and for a full shell that stayed there a learned potential proposed more. The lowest form at the site was taken, which needn't be the lowest in the cell. Where hops were searched, it then settled, step by step, into any lower minimum that it reaches with its electrons kept, either over less than 0.2 eV or, if that minimum is no hop away, by a way no higher than its lowest hop. Values are for the settled form unless they say otherwise. H was searched throughout one sphere, of radius 3.5 Å about an O, so its forms lie at different places. At +1 it's a hydroxyl. At −1 it was searched as H⁻ on metal, and separately as a hydroxyl beside two electrons that metals trap within 4.2 Å of the H, and a level takes the lower of those in each method unless it says otherwise. That second search mostly began by drawing two metals together as the O between them made way, or by making room for a lone pair on any Sn, Sb or Ge. It had no learned potential, hops or settling, so how fast its form arises is unknown, and charge 0 wasn't started from it. A hop moves an O or H by over 1.5 Å to another site, or changes what an H is bonded to. It keeps any trapped electrons at every minimum and saddle on its way, and in r²SCAN has a barrier back of at least 0.15 eV. Its barrier is r²SCAN's highest saddle over the start, with no zero-point energy or correction for images. Where it has several, those within 0.1 eV of that one were tested too, and some lower ones, as where its prefactor is large. Its rate adds the waiting time over any of them that lengthens the wait by a quarter or more in some method. An untested one may still be the slowest. A rate is along that one way, and counts no time in any minimum but the start. A hop's end may fall further. A single hop may be undone, so these aren't the activation energies of diffusion. Climbing-image nudged elastic bands (NEBs) ran towards the likeliest neighbouring minima. A saddle was sought at each hump, and any that converged was relaxed down both sides, until saddles, or NEBs with no hump, joined the two ends, or a few rounds had run. The lowest hops found are given, with each sort of end in turn. Rates are from harmonic transition-state theory with quantum modes and no thermal expansion, times Skodje and Truhlar's tunnelling factor for a parabolic barrier. A prefactor is one saddle's rate divided by exp(−barrier/kT), so it includes the zero-point energy, which the barrier leaves out. Every method's rate has r²SCAN's prefactor, in which any other mode within 15 cm⁻¹ of zero counts as 15. The modes are the whole cell's, at the lower cutoff. Structures and charges are r²SCAN's. A metal counts as bonded to O and to H within 2.65 and 2.45 Å for In, 2.75 and 2.45 Å for Hf and 2.5 and 2.25 Å for Zn. A bond to O is broken or made if it passes that by 0.15 Å on both sides. Coordinates are in Å from the O, the vacant site, the H or the middle of two H.", "film's_making": "The film is modelled by 6 cubic and periodic cells of 145 atoms, with no surface and no hydrogen of their own. They're fully oxidised (In at +3, Hf at +4, Zn at +2), so no cation dopes them, and they have no carriers. A learned potential cooled each from a melt, at 30 K/ps from 1,900 to 700 K, at no pressure. Its cations began mixed at random, and cells so small can't show whether they would separate. 1 more of this film's cells was dropped for beginning to crystallise. r²SCAN relaxed the cells to zero pressure, though a cube keeps a shear stress, mostly of 1 to 2 GPa, and aged them: it put a vacancy (neutral, and +2) or a proton at each O, or a hydride beside each metal atom, relaxed, undid that and relaxed again, and kept forms that were over 0.04 eV lower with no O–O or metal–metal bond. A wider search can still find lower ones. A sputtered or ALD film isn't made so, and its structure may differ.", "known_errors": "A random sample of defects was repeated, across some tens of amorphous oxides of In or Sn with various other cations. At the same structures, 55 r²SCAN barriers differed in VASP by 0.04 eV (root mean square; 5% of their mean). Against the RPA at the same structures, 227 barriers differed by 14% of their mean in r²SCAN, 8% in HSE06, 7% in DD-PBE0 and 18% in HISS (root mean squares). On average r²SCAN's were 7% lower, and HISS's 7% higher. The following tests are of the same methods in amorphous In–Ga–Zn oxides, and not in this film. At 34 sites r²SCAN's search was repeated with twice the effort and another seed. Of their 50 lowest barriers, 37 stayed within 0.05 eV. The rest moved by a median of 24%, and three several-fold, mostly as the defect began in another form. At the full cutoff and with opposite finite differences, 12 hops' r²SCAN prefactors moved by 0.08 of a decade (root mean square; 20%), but the harmonic approximation itself wasn't tested. Converged again in cells eight times as large, in r²SCAN at the lower cutoff, 61 barriers moved by 0.10 eV (root mean square; 12% of their mean), and most where the defect rearranges the film widely. Nine more had saddles whose filled level lay over r²SCAN's conduction edge or within 0.3 eV of it, and at least four of those ionised. Even with their electrons kept at the defect, the nine fell by 25% on average (17% in HSE06 at those structures), and two by over 75%. ", "lab_check": "Nothing that this method gives for defects in this film has been checked against measurements. Against six measured amorphous oxides with Sn or Mg, HSE06's gaps were on average 31% too narrow, and HISS's and DD-PBE0's 12 and 15% off (root mean squares). What follows is of the same method in oxides of In, Ga and Zn alone. We found no measurement of single hops in a film, or of H⁻'s, so only H⁺'s long-range diffusion was tested. For H⁺ in crystalline In₂O₃, HSE06's diffusivity at 450 °C was 6 times the measured one, within our bar of 30 times, but its activation energy was 44% (0.21 eV) too high, which misses our bar of 25%. In amorphous InGaZnO₄, HSE06's diffusivity (a geometric mean of eight cells) was off from four measured ones by a factor of 12 (from the logarithms' root mean square), within the bar of 30, being about 12 times too low at 100 °C and 19 times too high at 400. Its activation energy was 54% (0.44 eV) over the slope through those four, which misses the bar of 25%, and the other methods' were 46 to 68% over. The search was widened after the first comparison, in which HSE06 had a factor of 14 and 61%. The four are from one study, by way of a later paper's figure, of films rich in H whose ratio we took to be 1:1:1, and don't lie on one line: deuterium's slope up to 200 °C is 0.89 eV, and H's from 300 °C is 1.29. In crystalline ZnO, where we set no bar as measured slopes disagree, HSE06's diffusivity at 300 °C was about 85 times two measured ones, which traps may lower. Models of films' anneals and transistors' drift that were built on like calculations have missed their tests against measurements.", "cell": {"atoms": "In30 Hf10 Zn20 O85", "side_Å": 12.29, "film's_density_g/cm³": 7.16}, "site": "cell 3, site 78, an O that was chosen at random, apart from its cell's others, but its defect then led to a lower form of the cell, in which it needn't be a typical one", "charges": [{"charge": "+1", "start": {"hydrogen_is": "a hydroxyl", "hydrogen": [{"nearest_O_Å": 0.986, "next_O_Å": 1.77, "between_those_O_Å": 2.74, "nearest_O's_metals": "Zn at 1.95 Å (4 O), In at 2.13 Å (6 O)", "Bader_charge_e": 0.61}]}, "search": "15 relaxations at neighbouring places, 24 NEBs and 27 saddles", "hops": [{"hop": "the proton moves to another O", "saddles_on_the_way": 2, "H_moves_Å": [1.81], "film's_change": {"furthest_move": "Zn by 0.67 Å", "move_over_0.5_Å": "1 Zn, 1 O and 1 In", "bonds_broken": "1 In–O and 1 Zn–O", "bonds_made": "3 In–O and 2 Zn–O"}, "saddle": {"its_unstable_mode_moves_most": "H", "hydrogen": [{"nearest_O_Å": 1.242, "next_O_Å": 1.26, "between_those_O_Å": 2.5, "nearest_O's_metals": "Zn at 1.99 Å (4 O), In at 2.27 Å (6 O), In at 2.31 Å (6 O)", "Bader_charge_e": 0.61}], "atoms_within_3.5_Å_of_the_moving_H_xyz": "H 0.00 0.00 0.00; O 0.39 -0.02 -1.18; O -0.32 0.17 1.20; In 0.50 2.24 -1.01; Zn 1.48 -1.68 -1.14; O -0.16 -2.53 0.56; In -2.41 0.91 0.85; O -1.84 1.89 -0.86; O 2.15 1.75 0.35; In 0.68 -1.56 2.35; In 0.98 1.74 2.11; O -2.88 -0.78 -0.40; O 0.06 3.22 0.81", "imaginary_wavenumber_cm⁻¹": 1156}, "end": {"hydrogen_is": "a hydroxyl", "hydrogen": [{"nearest_O_Å": 0.989, "next_O_Å": 1.93, "between_those_O_Å": 2.89, "nearest_O's_metals": "In at 2.28 Å (6 O), In at 2.32 Å (6 O), In at 2.37 Å (6 O)", "Bader_charge_e": 0.6}]}, "end_over_the_start_eV": {"r²SCAN": 0.24, "HSE06": 0.3, "DD-PBE0": 0.3, "HISS": 0.37, "HSE06, relaxed": 0.31}, "barrier_eV": {"r²SCAN": 0.55, "HSE06": 0.67, "DD-PBE0": 0.68, "HISS": 0.85, "HSE06, relaxed": 0.68}, "barrier's_range_across_methods": {"eV": 0.29, "percent_of_their_mean": 43}, "zero-point_change_eV": -0.17, "rates": {"100 °C": {"prefactor_THz": 5800.0, "log10_of_the_rate_per_second": {"r²SCAN": 8.3, "HSE06": 6.7, "DD-PBE0": 6.6, "HISS": 4.3, "HSE06, relaxed": 6.6}, "range_in_decades": 4.0, "H's_rate_over_D's": 5.5}, "250 °C": {"prefactor_THz": 1200.0, "log10_of_the_rate_per_second": {"r²SCAN": 9.7, "HSE06": 8.6, "DD-PBE0": 8.5, "HISS": 6.9, "HSE06, relaxed": 8.6}, "range_in_decades": 2.8, "H's_rate_over_D's": 3.2}, "400 °C": {"prefactor_THz": 530.0, "log10_of_the_rate_per_second": {"r²SCAN": 10.6, "HSE06": 9.7, "DD-PBE0": 9.6, "HISS": 8.4, "HSE06, relaxed": 9.7}, "range_in_decades": 2.2, "H's_rate_over_D's": 2.5}}}, {"hop": "the proton moves to another O", "saddles_on_the_way": 2, "H_moves_Å": [2.42], "film's_change": {"furthest_move": "Zn by 0.87 Å", "move_over_0.5_Å": "1 Zn, 1 In and 1 O", "bonds_broken": "2 In–O and 1 Zn–O", "bonds_made": "2 In–O and 2 Zn–O"}, "saddle": {"its_unstable_mode_moves_most": "H", "hydrogen": [{"nearest_O_Å": 1.219, "next_O_Å": 1.33, "between_those_O_Å": 2.54, "nearest_O's_metals": "Zn at 2.06 Å (4 O), Hf at 2.26 Å (6 O), In at 2.30 Å (6 O)", "Bader_charge_e": 0.6}], "atoms_within_3.5_Å_of_the_moving_H_xyz": "H 0.00 0.00 0.00; O -0.19 -0.92 0.77; O 0.36 0.90 -0.90; Zn 1.80 -0.38 -1.13; O -0.46 1.65 2.00; Hf -2.42 -1.25 0.54; In 0.71 -0.07 2.71; O -2.90 0.59 -0.06; Zn 0.51 -2.84 1.04; O 0.88 -0.98 -2.89; In 0.37 3.11 -0.52; O -2.06 -2.20 -1.22; In 0.43 1.25 -3.21; In -2.40 2.21 1.26", "imaginary_wavenumber_cm⁻¹": 1257}, "end": {"hydrogen_is": "a hydroxyl", "hydrogen": [{"nearest_O_Å": 0.982, "next_O_Å": 2.17, "between_those_O_Å": 3.16, "nearest_O's_metals": "Zn at 2.03 Å (4 O), Hf at 2.32 Å (6 O), In at 2.33 Å (6 O)", "Bader_charge_e": 0.59}]}, "end_over_the_start_eV": {"r²SCAN": 0.94, "HSE06": 0.99, "DD-PBE0": 0.99, "HISS": 1.03, "HSE06, relaxed": 0.99}, "barrier_eV": {"r²SCAN": 1.27, "HSE06": 1.37, "DD-PBE0": 1.38, "HISS": 1.52, "HSE06, relaxed": 1.37}, "barrier's_range_across_methods": {"eV": 0.25, "percent_of_their_mean": 18}, "zero-point_change_eV": -0.15, "rates": {"100 °C": {"prefactor_THz": 1100.0, "log10_of_the_rate_per_second": {"r²SCAN": -2.1, "HSE06": -3.4, "DD-PBE0": -3.6, "HISS": -5.5, "HSE06, relaxed": -3.5}, "range_in_decades": 3.4, "H's_rate_over_D's": 6.4}, "250 °C": {"prefactor_THz": 210.0, "log10_of_the_rate_per_second": {"r²SCAN": 2.1, "HSE06": 1.2, "DD-PBE0": 1.0, "HISS": -0.3, "HSE06, relaxed": 1.1}, "range_in_decades": 2.4, "H's_rate_over_D's": 3.5}, "400 °C": {"prefactor_THz": 95.0, "log10_of_the_rate_per_second": {"r²SCAN": 4.5, "HSE06": 3.7, "DD-PBE0": 3.7, "HISS": 2.6, "HSE06, relaxed": 3.7}, "range_in_decades": 1.9, "H's_rate_over_D's": 2.6}}}, {"hop": "the proton moves to another O", "saddles_on_the_way": 1, "H_moves_Å": [2.79], "film's_change": {"furthest_move": "O by 0.69 Å", "move_over_0.5_Å": "3 O and 1 In", "bonds_broken": "4 In–O", "bonds_made": "4 In–O and 2 Zn–O"}, "saddle": {"its_unstable_mode_moves_most": "H", "hydrogen": [{"nearest_O_Å": 1.098, "next_O_Å": 1.39, "between_those_O_Å": 2.43, "nearest_O's_metals": "In at 2.14 Å (5 O), In at 2.17 Å (6 O), In at 2.40 Å (6 O)", "Bader_charge_e": 0.6}], "atoms_within_3.5_Å_of_the_moving_H_xyz": "H 0.00 0.00 0.00; O 0.54 0.24 -0.92; O -1.06 0.02 0.90; In -1.84 -0.02 -1.09; In 1.86 1.52 0.17; Zn -0.97 -1.89 1.42; O -1.57 -2.28 -0.53; O 2.56 -0.11 1.27; O -1.68 2.21 -0.75; Zn 2.15 -1.91 0.38; In -1.42 2.15 1.45; In 1.71 -0.43 -2.63; O 1.62 -2.36 -1.52; O 0.27 1.63 2.80; O 0.88 -2.73 1.60; O -1.46 -0.53 -3.09", "imaginary_wavenumber_cm⁻¹": 400}, "end": {"hydrogen_is": "a hydroxyl", "hydrogen": [{"nearest_O_Å": 0.979, "next_O_Å": 1.92, "between_those_O_Å": 2.66, "nearest_O's_metals": "In at 2.13 Å (6 O), In at 2.25 Å (6 O), In at 2.28 Å (5 O)", "Bader_charge_e": 0.59}]}, "end_over_the_start_eV": {"r²SCAN": 1.26, "HSE06": 1.23, "DD-PBE0": 1.24, "HISS": 1.24, "HSE06, relaxed": 1.23}, "barrier_eV": {"r²SCAN": 1.48, "HSE06": 1.47, "DD-PBE0": 1.48, "HISS": 1.54, "HSE06, relaxed": 1.48}, "barrier's_range_across_methods": {"eV": 0.06, "percent_of_their_mean": 4}, "zero-point_change_eV": -0.11, "rates": {"100 °C": {"prefactor_THz": 350.0, "log10_of_the_rate_per_second": {"r²SCAN": -5.4, "HSE06": -5.3, "DD-PBE0": -5.5, "HISS": -6.2, "HSE06, relaxed": -5.4}, "range_in_decades": 0.8, "H's_rate_over_D's": 2.6}, "250 °C": {"prefactor_THz": 160.0, "log10_of_the_rate_per_second": {"r²SCAN": -0.1, "HSE06": 0.0, "DD-PBE0": -0.1, "HISS": -0.6, "HSE06, relaxed": -0.1}, "range_in_decades": 0.6, "H's_rate_over_D's": 2.0}, "400 °C": {"prefactor_THz": 100.0, "log10_of_the_rate_per_second": {"r²SCAN": 2.9, "HSE06": 3.0, "DD-PBE0": 2.9, "HISS": 2.5, "HSE06, relaxed": 2.9}, "range_in_decades": 0.5, "H's_rate_over_D's": 1.8}}}]}, {"charge": "−1", "start": {"hydrogen_is": "H on metal", "hydrogen": [{"nearest_O_Å": 2.313, "its_metals": "In at 1.77 Å (4 O), Zn at 1.85 Å (4 O)", "Bader_charge_e": -0.37}]}, "search": "22 relaxations at neighbouring places, 16 NEBs and 20 saddles", "hops": [{"hop": "from H on metal to a hydroxyl", "saddles_on_the_way": 1, "H_moves_Å": [1.45], "film's_change": {"furthest_move": "O by 0.68 Å", "move_over_0.5_Å": "1 O and 1 In", "bonds_broken": "1 In–O and 1 Zn–O", "bonds_made": "1 Zn–O"}, "saddle": {"its_unstable_mode_moves_most": "H", "hydrogen": [{"nearest_O_Å": 1.424, "next_O_Å": 2.68, "between_those_O_Å": 3.05, "nearest_O's_metals": "Zn at 1.92 Å (4 O), In at 2.18 Å (6 O), Hf at 2.24 Å (6 O)", "its_metals": "In at 1.86 Å (3 O), Zn at 2.13 Å (3 O)", "Bader_charge_e": -0.03}], "atoms_within_3.5_Å_of_the_moving_H_xyz": "H 0.00 0.00 0.00; O -0.45 0.24 -1.33; In 0.69 0.59 1.63; Zn -1.26 -1.68 0.32; Zn -1.45 1.83 -0.90; O 2.52 -0.29 -0.89; Hf 1.48 0.70 -2.37; O -2.16 -0.77 1.79; In -0.92 -1.12 -2.97; O -0.61 1.95 2.61; O -1.83 -2.41 -1.43; O 1.29 -1.01 2.96; O 2.38 1.92 1.52; O 1.20 -1.44 -2.90; O 1.89 2.46 -1.52; O -0.54 -3.15 1.36", "imaginary_wavenumber_cm⁻¹": 870}, "end": {"hydrogen_is": "a hydroxyl", "hydrogen": [{"nearest_O_Å": 0.998, "next_O_Å": 2.69, "between_those_O_Å": 3.04, "nearest_O's_metals": "Zn at 1.95 Å (4 O), In at 2.23 Å (6 O), Hf at 2.31 Å (6 O)", "Bader_charge_e": 0.46}], "trapped_electrons": {"of_the_highest_filled_level": "In with 3 O has 23% (and gains 0.82 e)"}}, "end_over_the_start_eV": {"r²SCAN": 0.09, "HSE06": 0.03, "DD-PBE0": 0.04, "HISS": 0.23, "HSE06, relaxed": 0.02}, "barrier_eV": {"r²SCAN": 0.55, "HSE06": 0.57, "DD-PBE0": 0.58, "HISS": 0.77, "HSE06, relaxed": 0.56}, "barrier's_range_across_methods": {"eV": 0.22, "percent_of_their_mean": 37}, "zero-point_change_eV": -0.1, "rates": {"100 °C": {"prefactor_THz": 600.0, "log10_of_the_rate_per_second": {"r²SCAN": 7.4, "HSE06": 7.1, "DD-PBE0": 7.0, "HISS": 4.4, "HSE06, relaxed": 7.2}, "range_in_decades": 3.0, "H's_rate_over_D's": 2.6}, "250 °C": {"prefactor_THz": 270.0, "log10_of_the_rate_per_second": {"r²SCAN": 9.2, "HSE06": 9.0, "DD-PBE0": 8.9, "HISS": 7.0, "HSE06, relaxed": 9.0}, "range_in_decades": 2.2, "H's_rate_over_D's": 1.9}, "400 °C": {"prefactor_THz": 190.0, "log10_of_the_rate_per_second": {"r²SCAN": 10.2, "HSE06": 10.0, "DD-PBE0": 10.0, "HISS": 8.5, "HSE06, relaxed": 10.1}, "range_in_decades": 1.7, "H's_rate_over_D's": 1.7}}, "notes": ["At the end, in r²SCAN, the highest filled level lies over the conduction edge or within 0.3 eV of it, so in a larger cell the band may take its electrons."]}, {"hop": "H moves among the metals", "saddles_on_the_way": 3, "H_moves_Å": [3.57], "film's_change": {"furthest_move": "O by 1.07 Å", "move_over_0.5_Å": "2 O, 1 Zn and 1 In", "bonds_broken": "2 In–O and 1 Zn–O", "bonds_made": "1 In–O and 2 Zn–O"}, "saddle": {"its_unstable_mode_moves_most": "H", "hydrogen": [{"nearest_O_Å": 2.277, "its_metals": "Zn at 1.53 Å (2 O)", "Bader_charge_e": -0.35}], "atoms_within_3.5_Å_of_the_moving_H_xyz": "H 0.00 0.00 0.00; Zn 0.19 -1.50 -0.21; O 1.60 1.32 -0.93; O -0.86 -0.51 2.27; O -1.64 1.97 -0.11; Zn 0.01 2.32 -1.13; In 2.19 1.13 1.05; In -1.14 1.77 1.96; O -0.37 -2.03 -2.02; O 0.82 -2.81 0.96; Zn -2.32 -1.47 1.44; O 0.89 2.38 2.12; O -2.59 0.10 -2.30", "imaginary_wavenumber_cm⁻¹": 196}, "end": {"hydrogen_is": "H on metal", "hydrogen": [{"nearest_O_Å": 2.413, "its_metals": "Zn at 1.80 Å (4 O), In at 1.84 Å (5 O)", "Bader_charge_e": -0.42}]}, "end_over_the_start_eV": {"r²SCAN": 0.44, "HSE06": 0.55, "DD-PBE0": 0.55, "HISS": 0.76, "HSE06, relaxed": 0.55}, "barrier_eV": {"r²SCAN": 1.17, "HSE06": 1.26, "DD-PBE0": 1.25, "HISS": 1.31, "HSE06, relaxed": 1.26}, "barrier's_range_across_methods": {"eV": 0.15, "percent_of_their_mean": 12}, "zero-point_change_eV": -0.02, "other_saddles_that_slow_it": [{"over_r²SCAN's_highest_eV": {"r²SCAN": -0.06, "HSE06": -0.06, "DD-PBE0": -0.06, "HISS": -0.03}, "imaginary_wavenumber_cm⁻¹": 78, "zero-point_change_eV": -0.02, "prefactor_THz": {"100 °C": 43.0, "250 °C": 47.0, "400 °C": 49.0}}], "rates": {"100 °C": {"prefactor_THz": 24.0, "log10_of_the_rate_per_second": {"r²SCAN": -2.4, "HSE06": -3.6, "DD-PBE0": -3.6, "HISS": -4.5, "HSE06, relaxed": -3.6}, "range_in_decades": 2.1, "H's_rate_over_D's": 1.2}, "250 °C": {"prefactor_THz": 27.0, "log10_of_the_rate_per_second": {"r²SCAN": 2.1, "HSE06": 1.3, "DD-PBE0": 1.3, "HISS": 0.7, "HSE06, relaxed": 1.2}, "range_in_decades": 1.5, "H's_rate_over_D's": 1.2}, "400 °C": {"prefactor_THz": 29.0, "log10_of_the_rate_per_second": {"r²SCAN": 4.7, "HSE06": 4.0, "DD-PBE0": 4.0, "HISS": 3.5, "HSE06, relaxed": 4.0}, "range_in_decades": 1.2, "H's_rate_over_D's": 1.2}}, "notes": ["Its rates, and H's over D's (in r²SCAN), count the other saddle given too, while the barrier and the prefactor beside them are those of r²SCAN's highest alone. A height over it is from single points at both saddles, as the search left them, with spin tested only at a narrow gap. Relaxed HSE06 takes HSE06's."]}]}], "note_on_the_runs": "A run of rough relaxations has up to four, with the time of all and the steps of the longest.", "run_times": ["rough r²SCAN relaxations of a search, in our DFT code, 21 runs (146 atoms): 122 to 2,216 s each on 4 vCPUs (AMD EPYC, Intel Xeon).", "rough r²SCAN bands, with their saddles and descents, in our DFT code, 96 runs (146 atoms): 149 to 7,684 s each on 4 vCPUs (AMD EPYC, Intel Xeon).", "r²SCAN saddle search and single point, in our DFT code, 5 runs (146 atoms): 223 to 731 s each on 8 vCPUs (AMD EPYC, Intel Xeon).", "single points in HSE06, DD-PBE0, HISS, with the search for lower states, in our DFT code, 10 runs (146 atoms): 42 to 90 s each on one H100.", "HSE06 saddle search and single point, in our DFT code, 5 runs (146 atoms): 29 to 36 s each on one H100.", "r²SCAN relaxation and single point, in our DFT code, 5 runs (146 atoms): 232 to 1,077 s each on 8 vCPUs (AMD EPYC, Intel Xeon).", "HSE06 relaxation and single point, in our DFT code, 5 runs (146 atoms): 25 to 26 s each on one H100.", "the whole cell's rough r²SCAN force constants, by finite differences, in our DFT code, 8 runs (146 atoms): 150 to 189 s each on one H100.", "single points in r²SCAN, HSE06, DD-PBE0, HISS, with the search for lower states, in our DFT code, 2 runs (146 atoms): 45 to 51 s each on one H100."]}